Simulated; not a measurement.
{"formula": "BaHgS2", "space_group": "Pmc2_1", "property": "band gap under pressure", "method": {"name": "r²SCAN+rVV10, from cells of slightly less and more volume with the shape and atoms relaxed, at 0 K", "program": "dft", "known_error": "In our tests of r²SCAN on nine mostly stiff crystals without moments, the gap's dE/d ln V was on average 1.0 eV from the measured one and its dE/dP 7 meV per GPa, though a soft crystal's error per GPa can be many times that."}, "notes": ["The slopes leave out spin–orbit coupling, which can change them.", "The remaining notes are on the crystal's structure and ground state.", "The gap in r²SCAN+rVV10 is typically 20 to 30% too narrow, by our tests."], "caution": "Some of these results are doubtful; see the notes after them.", "values": {"gap_slope_with_pressure_meV_per_GPa": 0.1, "gap_slope_with_log_volume_eV": 0.0, "least_direct_gap_slope_with_log_volume_eV": 0.04, "hydrostatic_bulk_modulus_GPa": 42.3}, "structure": {"cell": {"a": 4.218, "b": 14.363, "c": 7.337}, "sites": [["Ba", "2a", 0, 0.1015, 0], ["Ba", "2a", 0, 0.3911, 0.3221], ["Hg", "2b", 0.5, 0.142, 0.5035], ["Hg", "2b", 0.5, 0.3523, 0.8395], ["S", "2a", 0, 0.2234, 0.6155], ["S", "2b", 0.5, 0.0159, 0.2745], ["S", "2b", 0.5, 0.262, 0.1067], ["S", "2b", 0.5, 0.4688, 0.6142]], "relaxed_in": "r²SCAN+rVV10", "starting_structure": "a measured one from the Crystallography Open Database"}, "ground_state": {"method": "r²SCAN+rVV10", "program": "dft", "energy_above_hull_meV_per_atom": 0, "band_gap_eV": 1.44, "band_gap_with_spin_orbit_eV": 1.43, "magnetic_order": "none"}, "notes_on_the_results": {"notes": ["With 2% less and more volume (steps of 0.02 in ln V), and the shape and atoms relaxed, the pressure changes by +0.89 and −0.81 GPa, which is a bulk modulus of 42.3 GPa. Each 1% of volume changes a by 0.32%, b by 0.33% and c by 0.34%.", "The r²SCAN+rVV10 gap changes by 0 meV when squeezed and by −1 meV when stretched, so dE/d ln V is 0.00 eV and dE/dP is 0.1 meV per GPa.", "The least direct gap changes by −1 meV when squeezed and by +1 meV when stretched, so its dE/d ln V is 0.04 eV and its dE/dP is −1.0 meV per GPa.", "A slope of under 1 eV in the volume is within the method's error, so even its sign is unsure."]}, "run_times": {"this_property": ["r²SCAN+rVV10 relaxation in a fixed cell, 6 runs (16 atoms, 84 k-points): from 20 s (1 step) to 37 s (5 steps) on 16 vCPUs (AMD EPYC), summing to 2.8 min.", "r²SCAN+rVV10 single point with band energies, 3 runs (16 atoms, 24 k-points, bands at 35 k-points): 11 to 15 s each on 16 vCPUs (AMD EPYC), summing to 38 s.", "Together these used 54 vCPU-minutes."]}}